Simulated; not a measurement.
{"formula": "RbLi7Si2O8", "space_group": "C2/m", "property": "Bader charges", "method": {"name": "r²SCAN, with Bader's analysis of the density", "program": "our DFT code", "known_error": "In our tests on over 100 crystals, our DFT code's and VASP's mean charges of an element differed by 0.01 e in the median, and by about 0.3 e at most, in perchlorates, where our DFT code's match a calculation with all the electrons."}, "notes": ["A Bader charge is not an oxidation state: in a salt it's usually smaller, and in an alloy it also counts how the atoms share the space.", "Our own script averages the atoms' charges, and gives any maximum of the density on a bond between two like atoms of a non-metal or metalloid to those atoms.", "The remaining notes are on the crystal's structure and ground state.", "The gap in r²SCAN is typically 20 to 30% too narrow, by our tests."], "values": {"mean_charges_e": {"Rb": 0.84, "Li": 0.89, "Si": 3.29, "O": -1.71}, "mean_basin_volumes_Å3": {"Rb": 22.2, "Li": 3.1, "Si": 2.8, "O": 17.7}}, "structure": {"cell": {"a": 15.568, "b": 6.341, "c": 7.73, "beta": 90.54}, "sites": [["Rb", "4i", 0.2446, 0, 0.4689], ["Li", "2a", 0, 0, 0], ["Li", "2b", 0, 0.5, 0], ["Li", "4i", 0.0672, 0, 0.2897], ["Li", "4i", 0.3569, 0, 0.1343], ["Li", "8j", 0.0687, 0.2542, 0.633], ["Li", "8j", 0.1843, 0.2572, 0.1322], ["Si", "4i", 0.1468, 0, 0.861], ["Si", "4i", 0.4296, 0, 0.7066], ["O", "4i", 0.0522, 0, 0.7641], ["O", "4i", 0.1279, 0, 0.0697], ["O", "4i", 0.384, 0, 0.8975], ["O", "4i", 0.467, 0, 0.2506], ["O", "8j", 0.0984, 0.2831, 0.3944], ["O", "8j", 0.1965, 0.2172, 0.8063]], "relaxed_in": "r²SCAN", "starting_structure": "a calculated one from the Materials Project"}, "ground_state": {"method": "r²SCAN", "program": "our DFT code", "energy_above_hull_meV_per_atom": 0, "magnetic_order": "none"}, "run_times": {"this_property": ["Our DFT code, r²SCAN single point with Bader charges (36 atoms, 96 k-points): 14 s on 16 vCPUs (AMD EPYC)."]}}